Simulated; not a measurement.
{"formula": "Ag4CuCl7", "space_group": "Cm", "property": "band gap", "method": {"name": "HSE06, without phonons or spin–orbit coupling", "program": "dft", "known_error": "In our tests HSE06 and r²SCAN disagreed on which magnets are half-metals, as on Co₂MnSi and Co₂FeSi, and we have no test of one spin's gap against measurement."}, "notes": ["HSE06 exaggerates a metal's splitting of the spins, and can make a half-metal of one that really has no such gap, or no moments.", "The calculation keeps the crystal's symmetry, so it could miss a gap that needs orbitals or charges to order, or atoms to pair.", "The remaining notes are on the crystal's structure and ground state.", "r²SCAN binds monovalent Cu in halides too weakly against divalent Cu and the metal, by 0.3 to 0.5 eV for each Cu atom in our tests against measurement. So it makes the real CuCl, CuBr and CuI unstable, and halides with less Cu too stable.", "Without a U, r²SCAN+rVV10 can turn an insulating oxide or halide with moments into a metal.", "r²SCAN+rVV10 can give a metal moments that are too large, or that the real one lacks, and can choose the wrong order."], "caution": "Some of these results are doubtful; see the notes after them.", "structure": {"cell": {"a": 12.344, "b": 3.659, "c": 13.749, "beta": 127.18}, "sites": [["Ag", "2a", 0, 0, 0], ["Ag", "2a", 0.0824, 0, 0.7836], ["Ag", "2a", 0.2109, 0, 0.5978], ["Ag", "2a", 0.7787, 0, 0.3507], ["Cu", "2a", 0.4076, 0, 0.2009], ["Cl", "2a", 0.0714, 0, 0.2562], ["Cl", "2a", 0.3408, 0, 0.0069], ["Cl", "2a", 0.4682, 0, 0.3934], ["Cl", "2a", 0.4825, 0, 0.8421], ["Cl", "2a", 0.6622, 0, 0.7048], ["Cl", "2a", 0.729, 0, 0.1423], ["Cl", "2a", 0.8248, 0, 0.553]], "relaxed_in": "r²SCAN+rVV10", "starting_structure": "a calculated one from the Alexandria database"}, "values": {"band_gap_eV": 0.0, "gap_of_one_spin_eV": 3.57, "sizes_of_the_largest_moments_within_atomic_spheres_μB": {"Cu": 0.67, "Cl": 0.17, "Ag": 0.16}}, "ground_state": {"method": "r²SCAN+rVV10", "program": "dft", "energy_above_hull_meV_per_atom": 29, "band_gap_eV": 0.0, "magnetic_order": "ferromagnetic", "kind_of_order_is_decided_in_this_method": false}, "notes_on_the_results": {"notes": ["The bands touch, cross or nearly do, so any gap is under 0.05 eV.", "The band edges aren't followed once the gap has closed, so how far the bands overlap or have crossed is unknown.", "It is a half-metal in HSE06: the majority spin has a gap of 3.57 eV, with the Fermi level about 0.2 eV above the gap's lower edge.", "In r²SCAN+rVV10 it isn't a half-metal.", "HSE06's run for the gap ends with other moments than the ground state's: the net moment per formula unit goes from 1.45 to 2.00 μB.", "The remaining notes are on the crystal's structure and ground state.", "The crystal's relaxation moved far from the starting structure.", "The crystal's strongest bonds, judged by their lengths, formed layers before its relaxation, and now form a three-dimensional network.", "The magnetic order is undecided, since the lowest states are too close to rank with confidence."]}, "run_times": {"this_property": ["HSE06 single point with band energies (12 atoms, 100 k-points, bands at 11 k-points, spin-polarised): 3.9 min on 16 vCPUs (Intel Xeon).", "HSE06 single point with band energies (12 atoms, 100 k-points, bands at 11 k-points, spin-polarised): 2.9 min on 32 vCPUs (Intel Xeon).", "PBEsol+U single point, 2 runs (12 atoms, 15 k-points, spin-polarised): 12 to 13 s each on 4 vCPUs (Intel Xeon).", "PBEsol+U search for the lowest filling of the orbitals (12 atoms, 15 k-points, spin-polarised, light settings): 23 s on 4 vCPUs (Intel Xeon).", "Together these used 2.6 vCPU-hours."]}}